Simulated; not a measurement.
{"material": "amorphous SiO₂/largely crystalline HfO₂ with an oxide layer of 75% Ge and 25% Ti", "family": "dipole layers between amorphous silica and largely crystalline hafnia", "design": {"dopant": "Ge", "codopant": "Ti", "share": 25}, "added_cations_1e14_per_cm2": {"Ge": 5.44, "Ti": 1.81}, "method": "Learned potentials made this structure. NEP89 quenched the two films, and PET-MAD relaxed them, and then, with every mass set to 25 u, melted the middle of the stack at 5000 K, held it at 3200 K for 4.5 ps, cooled it to 1400 K in 9 ps and then to 100 K, and relaxed it. r²SCAN at 500 eV (PAW, Γ point, dipole correction) then relaxed it for up to 12 steps, towards 0.12 eV/Å. Atoms tagged 0 stayed where the potentials put them, and those tagged 2 moved as one body. The undoped stacks' and crystalline oxides' values were calculated beforehand in the DFT code, with the same PAW files. A threshold shift is the vacuum step of a blank, which is the same stack with a layer of HfO₂, less this stack's.", "check_against_measurements": "This method missed its check: for six elements, differences between mean shifts were 0.32 V off, where 0.25 was allowed and predicting no change gives 0.44. That supports a large change's direction, and not its size. The other quantities are unchecked. No measured shift was compared for Ge. Measured with Ti alone, in other stacks: about +0.25 V for 1 nm of its oxide (Maeng et al., Applied Physics Letters 96, 082905, 2010).", "limits": "There is no silicon channel, gate metal or fixed charge, and the layer was put at the interface by hand. The potentials have no explicit long-range electrostatics. PET-MAD's energies favour large dipoles more than r²SCAN's do, so it probably exaggerates differences between layers. The slab's free faces can set its gap. The melt's height is fixed by an assumed volume for each oxide, which the added thickness mostly repeats.", "note": "This is one small glass. Its step scatters from glass to glass by 0.6 to 1.2 V, depending on the layer, so only the mean of many is a prediction. A state's shares are as the DFT code divides it among the atoms, and another division would give other shares.", "zero_of_the_shifts": "The blank only adds HfO₂ to HfO₂, which should shift nothing, yet its vacuum step lies 0.26 ± 0.05 V from that of the stack with no layer, for an unknown cause. So the zero of these shifts is unsure by about that much, and those from the blank were mostly more negative than the measured ones. This layer's mean shift is negative from the blank and positive from the stack with no layer, so the calculation doesn't show which way it moves a threshold.", "threshold_shift_of_all_cells_V": {"mean": -0.03, "standard_error": 0.064, "cells": 124, "mean_from_the_stack_with_no_layer": 0.237}, "r2SCAN": {"vacuum_step_hafnia_less_silica_eV": -0.973, "slab_gap_eV": 3.393, "highest_filled_state_shares": {"Si": 0.0, "O": 0.95, "Hf": 0.05, "Ge": 0.0, "Ti": 0.0}, "lowest_empty_state_shares": {"Si": 0.01, "O": 0.25, "Hf": 0.11, "Ge": 0.01, "Ti": 0.62}, "threshold_shift_V": 0.011, "largest_force_left_eV_per_angstrom": 0.086, "dopants": {"Ge": {"effective_coordination_number": 3.94, "oxygen_bond_angstrom": 1.75, "share_of_its_oxygens_on_Si": 0.35, "share_of_its_oxygens_on_Hf": 0.45}, "Ti": {"effective_coordination_number": 4.4, "oxygen_bond_angstrom": 1.86, "share_of_its_oxygens_on_Si": 0.56, "share_of_its_oxygens_on_Hf": 0.44}}, "Si_O_Si_bridges": 37, "oxygens_on_one_Si": 22, "O_O_bonds": 0}, "structure_from_the_learned_potentials": {"cell_angstrom": [10.5, 10.5, 29.0], "elements": "Si O Si O O Si Si O Si O O O O Si O Si O O O O Si O Si O O Si Si Si O O O O Si O O Si O O O Si O O O Si O Si O O O O O O O Si Si O O O O O O O Si Si Si O Si O O Si O O Hf Hf Hf Hf Hf O O O Hf Hf O Hf Hf O O O O O O Hf O O O O O O Hf Hf O Hf O O O O O O Hf O O O Hf O Hf O Hf Hf O O O O O Hf O Hf O O O O O Hf Hf O Hf Hf O O O O O O O O O Ge O Ti Ge O O Ti Ge O O O O Ge O O Ge O O O O O O Ge", "tags": "111100101001000000000101111000010101001010100010101100110001111111110011222122222111221121121212111112121112121222121121221212121221122121112122111111111111111111111111", "positions_angstrom": [[7.84, 5.13, 8.823], [4.005, 8.283, 12.148], [7.713, 0.614, 18.835], [6.334, 0.697, 12.847], [0.617, 8.298, 5.734], [5.634, 7.336, 8.414], [4.114, 3.452, 16.232], [6.863, 6.361, 8.864], [10.418, 9.882, 12.101], [8.092, 10.269, 7.81], [0.619, 5.64, 5.869], [4.87, 7.781, 9.743], [3.835, 1.949, 5.243], [0.667, 4.243, 6.699], [4.625, 6.351, 7.588], [8.202, 0.136, 6.215], [4.425, 3.103, 7.485], [7.179, 9.641, 5.403], [0.771, 4.534, 8.298], [8.822, 2.155, 8.444], [4.677, 1.736, 8.323], [4.115, 6.143, 13.896], [8.435, 2.931, 7.077], [2.678, 9.22, 9.843], [7.568, 4.268, 10.174], [2.385, 5.964, 13.909], [2.609, 2.066, 10.579], [1.352, 7.004, 6.329], [7.817, 1.752, 6.092], [5.42, 7.312, 5.242], [9.778, 3.491, 6.377], [0.237, 9.653, 10.517], [3.579, 0.453, 5.886], [5.74, 4.817, 12.212], [2.006, 3.444, 6.267], [4.074, 8.876, 10.6], [9.753, 10.49, 5.735], [1.272, 7.04, 7.963], [8.867, 6.89, 14.562], [5.799, 8.831, 5.808], [4.973, 10.227, 10.659], [2.869, 7.014, 5.781], [2.092, 3.584, 10.56], [7.788, 0.97, 8.858], [6.238, 1.427, 8.647], [0.658, 9.84, 6.231], [9.275, 5.919, 8.731], [2.009, 0.063, 5.677], [0.836, 5.931, 10.45], [0.725, 9.852, 7.84], [7.848, 0.606, 10.415], [9.69, 8.496, 12.502], [3.978, 0.544, 7.464], [3.627, 3.347, 6.089], [1.165, 4.618, 11.384], [1.62, 1.133, 9.682], [5.976, 8.555, 7.401], [4.214, 4.76, 5.49], [7.401, 4.099, 7.6], [1.22, 10.018, 13.181], [9.744, 0.839, 12.362], [4.013, 2.011, 9.787], [7.334, 4.642, 11.725], [0.4, 5.968, 8.897], [4.691, 7.746, 13.516], [4.18, 4.98, 16.744], [1.326, 10.063, 9.388], [10.41, 3.878, 12.017], [4.566, 9.791, 5.325], [4.319, 6.324, 5.985], [8.049, 9.451, 14.065], [2.117, 5.17, 12.577], [6.838, 4.429, 22.226], [9.426, 2.676, 23.325], [4.175, 9.678, 23.318], [9.459, 2.594, 13.265], [9.428, 9.675, 23.322], [8.279, 0.929, 23.75], [5.429, 6.177, 21.742], [2.708, 6.178, 21.937], [1.592, 4.429, 22.229], [0.806, 6.301, 19.442], [5.698, 7.287, 17.791], [5.647, 2.574, 19.263], [9.425, 6.174, 23.324], [5.469, 4.432, 23.701], [6.763, 7.676, 20.055], [8.319, 5.884, 17.237], [0.219, 7.931, 23.691], [1.477, 8.037, 20.106], [4.263, 8.562, 14.863], [1.592, 7.929, 22.221], [2.626, 2.751, 16.252], [8.278, 4.429, 23.753], [4.116, 8.137, 20.043], [0.218, 4.424, 23.699], [8.371, 1.69, 14.747], [7.72, 8.456, 16.481], [4.954, 6.443, 19.563], [0.707, 3.64, 16.109], [6.894, 9.743, 18.347], [6.841, 7.924, 22.223], [2.468, 2.64, 18.781], [2.705, 2.681, 21.941], [1.032, 4.467, 20.163], [2.48, 7.67, 16.69], [2.946, 6.051, 18.93], [0.18, 2.671, 21.743], [0.697, 2.625, 19.466], [7.959, 6.175, 21.931], [1.544, 10.262, 17.835], [5.426, 2.687, 21.741], [6.842, 0.929, 22.223], [2.705, 9.679, 21.929], [5.167, 9.687, 19.631], [5.468, 0.93, 23.69], [3.061, 1.076, 17.7], [0.44, 9.655, 19.403], [8.279, 7.922, 23.75], [4.835, 2.482, 17.329], [7.954, 2.68, 21.936], [3.028, 7.932, 23.748], [6.724, 0.846, 20.171], [4.176, 2.68, 23.327], [9.747, 7.705, 18.93], [1.589, 0.928, 22.223], [7.79, 3.46, 12.685], [3.028, 0.927, 23.748], [1.883, 7.468, 13.941], [0.177, 9.68, 21.737], [5.469, 7.929, 23.694], [5.564, 8.963, 16.431], [7.821, 7.533, 18.302], [3.028, 4.432, 23.758], [4.177, 6.179, 23.327], [1.921, 8.939, 15.27], [5.428, 9.674, 21.734], [4.263, 0.993, 19.465], [7.32, 2.049, 18.22], [0.891, 5.36, 17.518], [0.184, 6.174, 21.744], [1.246, 0.822, 20.178], [0.219, 0.924, 23.697], [7.951, 9.676, 21.941], [9.239, 0.242, 19.078], [1.93, 1.105, 13.681], [6.094, 0.172, 15.627], [2.639, 5.96, 17.103], [8.953, 8.526, 15.247], [6.257, 7.508, 13.56], [10.486, 9.064, 15.727], [7.979, 7.741, 12.615], [8.342, 5.466, 15.549], [10.448, 2.724, 17.631], [4.299, 9.827, 17.62], [9.515, 4.232, 15.092], [4.62, 3.441, 14.659], [7.201, 0.522, 14.363], [8.066, 6.07, 11.963], [1.988, 5.16, 15.244], [6.573, 10.363, 11.342], [2.714, 1.596, 12.179], [7.164, 8.72, 11.374], [5.843, 4.497, 19.709], [0.814, 2.335, 14.332], [2.676, 0.358, 15.1], [6.698, 5.104, 15.087], [5.458, 4.789, 13.922]]}, "structure_after_r2SCAN": {"cell_angstrom": [10.5, 10.5, 29.0], "elements": "Si O Si O O Si Si O Si O O O O Si O Si O O O O Si O Si O O Si Si Si O O O O Si O O Si O O O Si O O O Si O Si O O O O O O O Si Si O O O O O O O Si Si Si O Si O O Si O O Hf Hf Hf Hf Hf O O O Hf Hf O Hf Hf O O O O O O Hf O O O O O O Hf Hf O Hf O O O O O O Hf O O O Hf O Hf O Hf Hf O O O O O Hf O Hf O O O O O Hf Hf O Hf Hf O O O O O O O O O Ge O Ti Ge O O Ti Ge O O O O Ge O O Ge O O O O O O Ge", "tags": "111100101001000000000101111000010101001010100010101100110001111111110011222122222111221121121212111112121112121222121121221212121221122121112122111111111111111111111111", "positions_angstrom": [[7.854, 5.146, 8.788], [3.972, 8.315, 12.074], [7.702, 0.549, 18.632], [6.331, 0.618, 12.798], [0.617, 8.298, 5.734], [5.634, 7.336, 8.414], [4.117, 3.446, 16.056], [6.863, 6.361, 8.864], [10.457, 9.845, 12.072], [8.092, 10.269, 7.81], [0.619, 5.64, 5.869], [4.858, 7.757, 9.733], [3.835, 1.949, 5.243], [0.667, 4.243, 6.699], [4.625, 6.351, 7.588], [8.202, 0.136, 6.215], [4.425, 3.103, 7.485], [7.179, 9.641, 5.403], [0.771, 4.534, 8.298], [8.822, 2.155, 8.444], [4.677, 1.736, 8.323], [4.117, 6.159, 13.759], [8.435, 2.931, 7.077], [2.709, 9.261, 9.767], [7.638, 4.257, 10.122], [2.382, 5.983, 13.806], [2.602, 2.08, 10.544], [1.352, 7.004, 6.329], [7.817, 1.752, 6.092], [5.42, 7.312, 5.242], [9.778, 3.491, 6.377], [0.281, 9.619, 10.494], [3.579, 0.453, 5.886], [5.766, 4.839, 12.076], [2.006, 3.444, 6.267], [4.082, 8.898, 10.537], [9.753, 10.49, 5.735], [1.272, 7.04, 7.963], [8.884, 6.845, 14.443], [5.799, 8.831, 5.808], [5.024, 10.211, 10.584], [2.869, 7.014, 5.781], [2.102, 3.6, 10.494], [7.788, 0.97, 8.858], [6.238, 1.427, 8.647], [0.658, 9.84, 6.231], [9.272, 5.948, 8.656], [2.009, 0.063, 5.677], [0.787, 5.938, 10.428], [0.725, 9.852, 7.84], [7.874, 0.615, 10.409], [9.743, 8.449, 12.466], [3.978, 0.544, 7.464], [3.627, 3.347, 6.089], [1.148, 4.609, 11.316], [1.6, 1.151, 9.659], [5.976, 8.555, 7.401], [4.214, 4.76, 5.49], [7.401, 4.099, 7.6], [1.264, 10.006, 13.142], [9.765, 0.79, 12.31], [4.014, 1.994, 9.782], [7.366, 4.617, 11.661], [0.387, 5.976, 8.873], [4.694, 7.761, 13.405], [4.204, 4.964, 16.594], [1.337, 10.078, 9.363], [10.404, 3.835, 11.929], [4.566, 9.791, 5.325], [4.319, 6.324, 5.985], [8.102, 9.429, 13.973], [2.104, 5.169, 12.495], [6.781, 4.373, 22.027], [9.368, 2.62, 23.126], [4.118, 9.622, 23.119], [9.455, 2.558, 13.182], [9.37, 9.619, 23.123], [8.221, 0.873, 23.551], [5.372, 6.12, 21.543], [2.65, 6.122, 21.738], [1.534, 4.373, 22.03], [0.774, 6.241, 19.27], [5.689, 7.225, 17.616], [5.657, 2.525, 19.054], [9.367, 6.118, 23.125], [5.412, 4.375, 23.502], [6.712, 7.635, 19.88], [8.302, 5.786, 17.1], [0.162, 7.874, 23.492], [1.453, 7.983, 19.906], [4.239, 8.573, 14.736], [1.534, 7.873, 22.022], [2.623, 2.776, 16.083], [8.22, 4.373, 23.554], [4.087, 8.08, 19.827], [0.161, 4.368, 23.5], [8.392, 1.657, 14.67], [7.741, 8.371, 16.342], [4.914, 6.377, 19.386], [0.694, 3.635, 15.986], [6.894, 9.663, 18.178], [6.783, 7.867, 22.024], [2.432, 2.559, 18.571], [2.647, 2.624, 21.742], [0.99, 4.4, 19.964], [2.543, 7.636, 16.596], [2.92, 5.952, 18.79], [0.123, 2.615, 21.544], [0.676, 2.557, 19.279], [7.902, 6.118, 21.732], [1.565, 10.203, 17.626], [5.368, 2.63, 21.543], [6.784, 0.872, 22.024], [2.647, 9.623, 21.731], [5.151, 9.624, 19.442], [5.41, 0.874, 23.491], [3.078, 1.028, 17.467], [0.43, 9.594, 19.196], [8.221, 7.865, 23.551], [4.843, 2.459, 17.124], [7.897, 2.624, 21.737], [2.971, 7.876, 23.549], [6.721, 0.794, 19.968], [4.118, 2.624, 23.128], [9.728, 7.654, 18.737], [1.532, 0.872, 22.024], [7.764, 3.41, 12.615], [2.971, 0.871, 23.55], [1.877, 7.482, 13.87], [0.12, 9.624, 21.538], [5.412, 7.873, 23.495], [5.584, 8.891, 16.282], [7.8, 7.451, 18.151], [2.97, 4.376, 23.559], [4.119, 6.123, 23.128], [1.966, 8.938, 15.222], [5.37, 9.618, 21.536], [4.278, 0.956, 19.235], [7.314, 1.978, 18.003], [0.871, 5.347, 17.348], [0.127, 6.118, 21.545], [1.218, 0.747, 19.981], [0.161, 0.867, 23.498], [7.894, 9.62, 21.742], [9.234, 0.194, 18.864], [1.949, 1.102, 13.631], [6.117, 0.126, 15.541], [2.645, 5.917, 16.959], [8.997, 8.473, 15.138], [6.263, 7.545, 13.466], [10.522, 8.976, 15.664], [8.018, 7.713, 12.535], [8.333, 5.419, 15.403], [10.399, 2.708, 17.469], [4.301, 9.761, 17.429], [9.517, 4.203, 14.929], [4.603, 3.444, 14.478], [7.232, 0.48, 14.297], [8.12, 6.029, 11.93], [2.0, 5.157, 15.124], [6.611, 10.314, 11.292], [2.714, 1.614, 12.136], [7.23, 8.682, 11.26], [5.873, 4.444, 19.538], [0.797, 2.3, 14.246], [2.713, 0.383, 15.064], [6.68, 5.112, 14.942], [5.448, 4.795, 13.775]]}, "run_times": ["melt and quench of 2 cells with the learned potential PET-MAD, 64 runs (168 atoms): 2,478 to 6,967 s each on 4 vCPUs (AMD EPYC, Intel Xeon).", "r²SCAN relaxation, 127 runs (168 atoms): 91 to 1,007 s each on 16 vCPUs (AMD EPYC, Intel Xeon).", "HSE06 single point, 4 runs (168 atoms): 656 to 1,028 s each on 16 vCPUs (AMD EPYC, Intel Xeon)."]}